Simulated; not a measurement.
{"formula": "NaTlCeF6", "space_group": "P-31c", "property": "relaxed structure and formation energy", "method": {"name": "r²SCAN", "program": "our DFT code", "known_error": "On oxides and halides in our tests, it missed measured formation enthalpies by 0.07 eV per atom and volumes by 1% on average. Its competing phases and elements may have used any of our builds. Put on one zero, their energies agreed within 0.13 meV per atom in nine of ten, but about one magnetic run in fifty ended in another state."}, "notes": ["The values with spin–orbit coupling rest on a further run, with no atom moved. All the others leave it out. In our tests on six compounds, our DFT code and VASP differed by 0.01 eV per atom on average in the coupling's effect on the formation energy.", "The hull is built from a list of measured and predicted phases of these elements, in the same method. Most of those were relaxed by a learned potential and then loosely by DFT, which in a few left the potential's cell as it was.", "Without spin–orbit coupling, which lowers free atoms of Tl, Pb, Bi and Po, the cohesive energy is too high.", "The formation energy is relative to bcc Na, hcp Tl, fcc Ce and F₂ molecules.", "Our list of phases has no other structure of this formula, so none was compared.", "Without spin–orbit coupling, the gap in r²SCAN of a halide of Tl or Pb is typically about 10% too narrow."], "structure": {"cell": {"a": 6.062, "c": 11.243}, "sites": [["Na", "2c", "1/3", "2/3", 0.25], ["Tl", "2b", 0, 0, 0], ["Ce", "2d", "2/3", "1/3", 0.25], ["F", "12i", 0.0169, 0.3804, 0.647]], "relaxed_in": "r²SCAN", "before_relaxation": {"source": "a calculated one from the Alexandria database", "space_group": "P-31c", "cell": {"a": 6.19, "c": 11.159}, "sites": [["Na", "2c", "1/3", "2/3", 0.25], ["Tl", "2b", 0, 0, 0], ["Ce", "2d", "2/3", "1/3", 0.25], ["F", "12i", 0.0217, 0.3837, 0.6458]]}}, "values": {"formation_energy_eV_per_atom": -3.285, "energy_above_hull_meV_per_atom": 66, "cohesive_energy_eV_per_atom": 4.66, "band_gap_eV": 2.07, "gap_is_direct": true, "least_direct_gap_eV": 2.07, "density_g_per_cm3": 4.47, "volume_Å3_per_atom": 19.88, "magnetic_order": "none", "formation_energy_with_spin_orbit_eV_per_atom": -3.265, "band_gap_with_spin_orbit_eV": 1.99, "least_direct_gap_with_spin_orbit_eV": 1.99, "dimensions_of_bonding": 3, "is_polar": false, "nearest_neighbours_Å": {"Ce–F": 2.17, "Na–F": 2.31, "Tl–F": 2.8}, "neighbours": {"Na": "6 F at 2.31 Å [NaF₆ octahedron, angles 74 to 97°]", "Tl": "6 F at 2.80 Å [TlF₆ octahedron]", "Ce": "6 F at 2.17 Å [CeF₆ octahedron, angles 80 to 94°]", "F": "1 Ce at 2.17 Å, 1 Na at 2.31 Å and 1 Tl at 2.80 Å"}, "shortest_distances_of_other_pairs_Å": {"Na–Ce": 3.5}, "lowest_mixture_of_other_formulas": [{"formula": "Na2CeF6", "space_group": "P321", "share_of_atoms": 0.5, "formation_energy_eV_per_atom": -3.597, "structure_is_from": "the Materials Project"}, {"formula": "Tl3CeF7", "space_group": "Cm", "share_of_atoms": 0.306, "formation_energy_eV_per_atom": -2.885, "structure_is_from": "Alexandria"}, {"formula": "TlCeF5", "space_group": "P2_1/c", "share_of_atoms": 0.194, "formation_energy_eV_per_atom": -3.451, "structure_is_from": "the Materials Project"}], "energy_above_that_mixture_meV_per_atom": 66}, "notes_on_the_results": {"notes": ["DFT reaches this structure both by itself and after a learned potential has taken the relaxation's first steps. No distortion of lower symmetry was looked for, except any that an order of spins or orbitals brings, so the crystal may be unstable against one.", "Through its 6 F, Na shares edges with 3 Ce, and corners with 6 Tl. Through its 6 F, Tl shares corners with 6 Na and 6 Ce. Through its 6 F, Ce shares edges with 3 Na, and corners with 6 Tl.", "No moments survive from a start with parallel spins.", "The band gap is direct, at Γ."]}, "run_times": {"relaxation_and_ground_state": ["The learned potential PET-MAD, first guess at the structure, which DFT may not use (18 atoms): 18 s on 4 vCPUs (AMD EPYC).", "Our DFT code, r²SCAN single point, 3 runs (18 atoms, 32 k-points): from 9 s to 31 s (spin-polarised) on 4 vCPUs (Intel Xeon), summing to 57 s.", "Our DFT code, r²SCAN relaxation, 3 runs (18 atoms, 32 k-points): from 16 s (4 steps) to 27 s (8 steps) on 4 vCPUs (Intel Xeon), summing to 59 s.", "Our DFT code, r²SCAN relaxation (18 atoms, 144 k-points, 2 steps): 8 s on 16 vCPUs (Intel Xeon).", "Our DFT code, r²SCAN single point with band energies (18 atoms, 32 k-points, bands at 38 k-points): 17 s on 16 vCPUs (Intel Xeon).", "Our DFT code, r²SCAN single point with band energies (18 atoms, 32 k-points, bands at 3 k-points): 14 s on 4 vCPUs (Intel Xeon).", "Our DFT code, r²SCAN+SOC single point with band energies (18 atoms, 32 k-points, bands at 7 k-points): 13 s on 16 vCPUs (Intel Xeon).", "Together these used 20 vCPU-minutes."]}}